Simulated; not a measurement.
{"formula": "Tl(IO3)3", "space_group": "R-3", "property": "refractive index and optical absorption", "method": {"name": "r²SCAN+rVV10 by independent particles, moved to HSE06's gap, without excitons, local fields, phonons or spin–orbit coupling", "program": "dft", "known_error": "In our tests on 54 crystals with direct gaps over 1.2 eV, it missed the refractive index measured below the gap by 3% on average, while Abbe numbers were about a quarter too high, and absorption near the edge was often only half the measured."}, "notes": ["Local fields would lower the index and the absorption most for light polarised perpendicular to its layers. In our tests on four layered semiconductors, that index less the one within the layers was 0.2 to 0.6 too high, so a large birefringence may be half the real one, and a small one many times too small or of the wrong sign. If p, d or f levels of Tl and I form a band edge, spin–orbit coupling mixes them, which can brighten a weak or forbidden transition, though not one that parity forbids, and can shrink the spread between polarisations.", "The onsets share the error of HSE06's gap. In our tests on 150 semiconductors to which it gave 1 to 4 eV, HSE06 missed the measured gap by 0.3 eV on average, and was up to about 1 eV too narrow in ionic ones.", "In our tests on five halides of Tl or Pb, HSE06's gap with the coupling was 0.4 to 1.0 eV narrower than the measured one.", "Coordinates of k are in the reciprocal axes of the conventional cell.", "The remaining notes are on the crystal's structure and ground state.", "The gap in r²SCAN+rVV10 is typically 20 to 30% too narrow, by our tests."], "values": {"refractive_index_at_long_wavelengths": 2.1, "electronic_permittivity": 4.42, "refractive_index_at_589_nm": 2.18, "refractive_index_at_589_nm_by_polarisation": {"across c": 2.22, "along c": 2.1}, "birefringence_at_long_wavelengths": 0.1, "birefringence_at_589_nm": 0.124, "abbe_number": 19, "onset_of_direct_absorption_at_1_per_μm_eV": 3.62, "onset_above_band_gap_eV": 0.05, "onset_of_direct_absorption_at_10_per_μm_eV": 4.0, "direct_absorption_at_589_nm_per_μm": 0, "efficiency_of_an_ideal_solar_cell_0.5_μm_thick_by_direct_absorption_percent": 0.8}, "structure": {"cell": {"a": 9.829, "c": 14.155}, "sites": [["Tl", "6c", 0, 0, 0.1751], ["I", "18f", 0.0033, 0.2958, 0.5837], ["O", "18f", 0.0379, 0.1914, 0.2779], ["O", "18f", 0.0357, 0.7546, 0.5407], ["O", "18f", 0.0522, 0.2101, 0.9113]], "relaxed_in": "r²SCAN+rVV10", "starting_structure": "a calculated one from the Materials Project"}, "ground_state": {"method": "r²SCAN+rVV10", "program": "dft", "energy_above_hull_meV_per_atom": 0, "magnetic_order": "none"}, "notes_on_the_results": {"notes": ["Every transition is moved up by 0.89 eV, which makes the least direct gap 3.62 eV, as in HSE06. The band gap in HSE06 is 3.57 eV, and without phonons nothing is absorbed between the two.", "The transition across r²SCAN+rVV10's least direct gap, at the zone-boundary point k = (0, 0, 1.5), is weak: its Kane energy 2|p|²/m is 0.53 eV, as a mean over polarisations (0.80 across c and 0.00 along c). That is summed over the 2 transitions within about 0.03 eV of the lowest. The first transition at that point whose mean Kane energy is 1 eV or more lies 1.61 eV higher.", "Some polarisation reaches 1 per μm at 3.62 eV, and at 3.87 eV all of them do, a spread of 0.25 eV. By axis, it is first reached at 3.62 eV across c and 3.87 eV along c.", "Up to 11 eV, the mean ε₂, smoothed by 0.1 eV, has peaks of 2.4 at 4.6 eV and 6.7 at 6.4 eV."]}, "run_times": {"this_property": ["HSE06 single point with band energies (26 atoms, 3×3×3 k-mesh, bands at 4 k-points): 51 s on 16 vCPUs (AMD EPYC).", "r²SCAN+rVV10 single point with independent-particle optics, 2 runs (26 atoms, 50 k-points): 15 s (1 k-point for the optics, 43 empty bands) and 5.4 min (83 empty bands, k·p interpolation between the k-points) on 16 vCPUs (AMD EPYC).", "Together these used 1.7 vCPU-hours."]}}